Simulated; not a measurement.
{"formula": "MgNi5As2", "space_group": "Immm", "property": "orbital make-up of the electronic states", "method": {"name": "r²SCAN, with Löwdin's projections of the states", "program": "our DFT code", "known_error": "In our tests on 61 crystals, our DFT code and VASP agreed within 0.05 eV on a centre and 1 point on a share nine times in ten, but another choice of orbitals often changes a share by 10 to 60% of itself, and typically moves a centre by 0.1 eV, or by 0.3 for an early metal's d and 0.7 for a metal's p."}, "notes": ["Our DFT code projects the states on free atoms' orbitals, made orthogonal by Löwdin's method, and our own script averages over energy, so counts and shares are approximate.", "A shell's centre is the mean energy of the middle 80% of its filled states, over all its element's atoms, and its marks are the means around their 10% and 90% points. Its count includes its share of the bonds, so a formally empty shell has one too.", "Energies are from the Fermi level, and states are counted down to −12 eV, or −17 for As 4s and As 4p. A shell may have gaps between its marks, so its centre is a mean and needn't be a level. Weight in a distant band can pull a mark far out, and the centre too.", "Densities of states are of both spins, and are converged to about 5%, except beside narrow peaks and in dips. Those at the Fermi level are averaged over about 0.1 eV, so beside a steep edge they take in its tail.", "The rest of the states lies in shells that aren't named, such as most elements' outer s, or in no orbital, as between the atoms. Most metals' empty p shells aren't projected on, so their neighbours' counts and shares take in part of that weight."], "structure": {"cell": {"a": 3.513, "b": 6.618, "c": 9.06}, "sites": [["Mg", "2a", 0, 0, 0], ["Ni", "2d", 0.5, 0, 0.5], ["Ni", "8l", 0, 0.1923, 0.3595], ["As", "4j", 0.5, 0, 0.2464]], "relaxed_in": "r²SCAN", "starting_structure": "a calculated one from the Alexandria database"}, "values": {"filled_shells": {"Ni 3d": {"electrons_per_atom": 8.9, "centre_eV": -2.08, "lower_mark_eV": -3.9, "upper_mark_eV": -0.8}, "As 4s": {"electrons_per_atom": 1.7, "centre_eV": -12.64, "lower_mark_eV": -13.8, "upper_mark_eV": -6.6}, "As 4p": {"electrons_per_atom": 4.0, "centre_eV": -5.27, "lower_mark_eV": -7.1, "upper_mark_eV": -2.0}}, "states_at_the_fermi_level_per_eV_per_atom": 0.59, "mean_states_per_eV_per_atom_in_ranges_from_the_fermi_level": {"−1.5 to 0 eV": 1.33, "−0.3 to 0 eV": 0.64, "0 to 0.3 eV": 0.55, "0 to 1.5 eV": 0.43}, "shares_at_the_fermi_level_percent": {"Ni 3d": 73, "As 4p": 17, "As 4s": 1, "the rest": 8}, "states_at_the_fermi_level_per_eV_per_atom_of_its_element": {"Ni 3d": 0.69, "As 4s": 0.031, "As 4p": 0.41}}, "ground_state": {"method": "r²SCAN", "program": "our DFT code", "energy_above_hull_meV_per_atom": 41, "magnetic_order": "none"}, "notes_on_the_results": {"notes": ["Within 1.5 eV of the Fermi level the density of states, per eV and atom and averaged over about 0.1 eV, is highest (2.38) at −1.40 eV. Within 1.5 eV of the Fermi level it is lowest (0.28) at +1.40 eV."]}, "run_times": {"this_property": ["Our DFT code, r²SCAN single point with density of states (8 atoms, 11×11×11 k-mesh, 21×21×21 k-mesh for the density of states): 51 s on 16 vCPUs (AMD EPYC)."]}}